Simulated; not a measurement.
{"formula": "La2SnO2S3", "space_group": "Pnma", "property": "orbital make-up of the electronic states", "method": {"name": "r²SCAN, with Löwdin's projections of the states", "program": "our DFT code", "known_error": "In our tests on 61 crystals, our DFT code and VASP agreed within 0.05 eV on a centre and 1 point on a share nine times in ten, but another choice of orbitals often changes a share by 10 to 60% of itself, and typically moves a centre by 0.1 eV, or by 0.3 for an early metal's d and 0.7 for a metal's p."}, "notes": ["Our DFT code projects the states on free atoms' orbitals, made orthogonal by Löwdin's method, and our own script averages over energy, so counts and shares are approximate.", "A shell's centre is the mean energy of the middle 80% of its filled states, over all its element's atoms, and its marks are the means around their 10% and 90% points. Its count includes its share of the bonds, so a formally empty shell has one too.", "Energies are from the valence-band top, and states are counted down to −12 eV, or −17 for Sn 5s. A shell may have gaps between its marks, so its centre is a mean and needn't be a level. Weight in a distant band can pull a mark far out, and the centre too.", "The shares of the highest filled and the lowest empty state are means over any states that are degenerate with them. Those within 0.3 eV can differ, since a flatter band nearby can outweigh that state.", "The rest of the states lies in shells that aren't named, such as most elements' outer s, or in no orbital, as between the atoms. Most metals' empty p shells aren't projected on, so their neighbours' counts and shares take in part of that weight.", "The d shell of La is wide enough to take in part of the neighbours' states, so its weight in the filled states can be too high.", "The f shell of La is empty in the free atom, so its count is mixed in from other states, and its weight in the filled states depends much on the projection.", "These states are calculated without spin–orbit coupling, which would split Sn 5p.", "The remaining notes are on the crystal's structure and ground state.", "The gap in r²SCAN is typically 20 to 30% too narrow, by our tests."], "caution": "Some of these results are doubtful; see the notes after them.", "structure": {"cell": {"a": 5.895, "b": 19.171, "c": 5.882}, "sites": [["La", "8d", 0.2479, 0.063, 0.0019], ["Sn", "4c", 0.3462, 0.25, 0.4294], ["O", "8d", 0.0007, 0.0004, 0.7487], ["S", "4c", 0.2573, 0.25, 0.0186], ["S", "8d", 0.2437, 0.1339, 0.5128]], "relaxed_in": "r²SCAN", "starting_structure": "a calculated one from the Materials Project"}, "values": {"filled_shells": {"La 5d": {"electrons_per_atom": 1.3, "centre_eV": -2.31, "lower_mark_eV": -5.2, "upper_mark_eV": -1.1}, "La 4f": {"electrons_per_atom": 0.2, "centre_eV": -1.43, "lower_mark_eV": -2.6, "upper_mark_eV": -0.5}, "Sn 5s": {"electrons_per_atom": 1.2, "centre_eV": -8.09, "lower_mark_eV": -13.3, "upper_mark_eV": -5.0}, "Sn 5p": {"electrons_per_atom": 1.7, "centre_eV": -4.68, "lower_mark_eV": -11.7, "upper_mark_eV": -1.8}, "O 2p": {"electrons_per_atom": 4.7, "centre_eV": -1.83, "lower_mark_eV": -2.7, "upper_mark_eV": -0.8}, "S 3p": {"electrons_per_atom": 4.6, "centre_eV": -1.82, "lower_mark_eV": -4.4, "upper_mark_eV": -0.5}}, "shares_within_0.3_eV_of_the_valence_band_top_percent": {"S 3p": 74, "O 2p": 21, "La 4f": 1, "La 5d": 1, "the rest": 3}, "shares_within_0.3_eV_of_the_conduction_band_bottom_percent": {"S 3p": 43, "Sn 5s": 30, "La 5d": 5, "O 2p": 4, "Sn 5p": 4, "La 4f": 2, "the rest": 12}, "shares_of_the_highest_filled_state_percent": {"S 3p": 74, "O 2p": 23, "the rest": 2}, "shares_of_the_lowest_empty_state_percent": {"S 3p": 43, "Sn 5s": 32, "La 5d": 3, "Sn 5p": 2, "La 4f": 2, "the rest": 17}}, "ground_state": {"method": "r²SCAN", "program": "our DFT code", "energy_above_hull_meV_per_atom": 0, "magnetic_order": "none"}, "notes_on_the_results": {"notes": ["What a shell has below the lowest energy that is counted, as in the 2s bands of N, O and F, is left out, so its count can be short. That limit may run through a band here, so the marks and centres of Sn 5p may depend on it."]}, "run_times": {"this_property": ["Our DFT code, r²SCAN single point with density of states (32 atoms, 75 k-points, 300-point k-mesh for the density of states): 61 s on 16 vCPUs (AMD EPYC)."]}}